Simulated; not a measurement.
{"formula": "Sc5Sb", "space_group": "Cmmm", "property": "Mössbauer parameters", "of": {"nucleus": "121Sb"}, "method": {"name": "r²SCAN", "program": "dft", "known_error": "In our tests its isomer shifts missed 16 measured ones by 0.5 mm/s on average, and its quadrupole couplings missed 83 measured ones of various elements, three of them Sb's, by 10% in the median."}, "notes": ["The parameters are for atoms at rest. Velocities are for the γ ray of 37.13 keV. The coupling is eQVzz, for the ground level's tabulated quadrupole moment Q of −543 mb (Stone, IAEA, INDC(NDS)-0833, 2021).", "The hyperfine field rests on the calculated magnetic order, leaves out its orbital and dipolar parts, and isn't given as a value. At Sb in Pd₂MnSb it was 15% too large (Phys. Rev. C 13, OSTI 7362589).", "The isomer shift is against InSb, from the density at the nucleus by a straight line that is fitted to the measured shifts of 16 sites. In our tests that line put InSb itself at +0.47 mm/s, and not at zero. How well it ranks similar crystals hasn't been tested.", "Spin–orbit coupling is left out, which can move the gradients at and beside Sb. In our tests it moved some heavy elements' by next to nothing, and Bi's in Bi₂Se₃ by over half.", "The gradients are those of the magnetic state, whose order, uneven filling of the orbitals or slight distortion can give a site a gradient or an asymmetry that the structure's symmetry forbids.", "The remaining notes are on the crystal's structure and ground state.", "r²SCAN can give a metal moments that are too large, or that the real one lacks, and can choose the wrong order."], "caution": "The crystal's structure or ground state is in some doubt; see the notes after the results.", "values": {"sites": {"Sb": {"isomer_shift_mm_per_s": 2.09, "quadrupole_coupling_mm_per_s": -1.6, "Vzz_1e21_V_per_m2": 3.66, "asymmetry": 0.06, "Vzz_axis": "along b", "contact_hyperfine_field_T": null}}}, "structure": {"cell": {"a": 4.443, "b": 14.408, "c": 4.407}, "sites": [["Sc", "2a", 0, 0, 0], ["Sc", "4i", 0, 0.3334, 0], ["Sc", "4j", 0, 0.1637, 0.5], ["Sb", "2c", 0.5, 0, 0.5]], "relaxed_in": "r²SCAN", "starting_structure": "a calculated one from the Alexandria database"}, "ground_state": {"method": "r²SCAN", "program": "dft", "energy_above_hull_meV_per_atom": 94, "magnetic_order": "ferromagnetic", "kind_of_order_is_decided_in_this_method": false}, "notes_on_the_results": {"notes": ["At Sb the calculation gives a contact hyperfine field of −11.7 T, counted as positive along the crystal's net spin moment.", "By Löwdin's projections, Sb's valence shell holds 1.58 s and 4.10 p electrons, of which the p orbital along the axis of Vzz holds 1.36 electrons, and the two across it 1.37 each on average. These counts move charge from anions to cations, so they compare only between sites with like neighbours, and to about 0.03 electron. In our tests an imbalance of under 0.2 electron followed the gradient poorly. In a few test crystals an s electron was worth about −19 mm/s of shift, and a p electron +1.", "The remaining notes are on the crystal's structure and ground state.", "The magnetic order is undecided, since the lowest states are too close to rank with confidence."]}, "run_times": {"this_property": ["r²SCAN single point with electric field gradients, 2 runs (6 atoms, spin-polarised): 40 s (1,350 k-points) and 70 s (2,940 k-points) on 16 vCPUs (AMD EPYC).", "r²SCAN single point (6 atoms, 720 k-points, spin-polarised): 25 s on 16 vCPUs (AMD EPYC).", "Together these used 36 vCPU-minutes."]}}